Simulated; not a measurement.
{"formula": "AgPdIrF6", "space_group": "P4_2nm", "property": "Mössbauer parameters", "of": {"nucleus": "193Ir"}, "method": {"name": "r²SCAN", "program": "dft", "known_error": "These runs use the DFT code's usual PAW data, as the ground state did."}, "notes": ["The hyperfine field rests on the calculated magnetic order, leaves out its orbital and dipolar parts, which can be as large, and isn't given as a value. It has hardly been tested at this nucleus, and may be several times off.", "Spin–orbit coupling is left out, which can move the gradients at and beside Ir. In our tests it moved some heavy elements' by next to nothing, and Bi's in Bi₂Se₃ by over half.", "The gradients are those of the magnetic state, whose order, uneven filling of the orbitals or slight distortion can give a site a gradient or an asymmetry that the structure's symmetry forbids.", "The remaining notes are on the crystal's structure and ground state.", "The ground state's band edges weren't searched for again with spin–orbit coupling, so its gap with that may be too wide. The ground state's two gaps alone don't show whether spin–orbit coupling has inverted the bands.", "With spin–orbit coupling a gap in r²SCAN is usually too narrow, unless the bands are inverted, so it needn't be nearer the real one than the gap without.", "r²SCAN can choose the wrong magnetic order, or give one to a crystal that really has none."], "caution": "The crystal's structure or ground state is in some doubt; see the notes after the results.", "values": {"sites": {"Ir": {"isomer_shift_mm_per_s": -2.98, "quadrupole_splitting_mm_per_s": 1.57, "Vzz_1e21_V_per_m2": 10.1, "asymmetry": 0.2, "Vzz_axis": "along c", "contact_hyperfine_field_T": null}}}, "structure": {"cell": {"a": 5.001, "c": 10.388}, "sites": [["Ag", "2a", 0, 0, 0], ["Pd", "2a", 0, 0, 0.3293], ["Ir", "2a", 0, 0, 0.6661], ["F", "4c", 0.1745, 0.1745, 0.5137], ["F", "4c", 0.1878, 0.1878, 0.8119], ["F", "4c", 0.2166, 0.2166, 0.171]], "relaxed_in": "r²SCAN", "starting_structure": "a calculated one from the Alexandria database"}, "ground_state": {"method": "r²SCAN", "program": "dft", "energy_above_hull_meV_per_atom": 58, "magnetic_order": "antiferromagnetic"}, "notes_on_the_results": {"notes": ["The parameters are for atoms at rest. Velocities are for the γ ray of 73 keV. The splitting has the sign of eQVzz, for the ground level's tabulated quadrupole moment Q of +751 mb (Stone, IAEA, INDC(NDS)-0833, 2021).", "At Ir the calculation gives a contact hyperfine field of size 3.4 T.", "By Löwdin's projections in the DFT code, Ir's d orbitals hold 7.06 electrons, and dxy + dx²−y² − (dxz + dyz)/2 − dz² is +0.25, with z along the axis of Vzz. These counts move charge from anions to cations, so they compare only between sites with like neighbours, and to about 0.03 electron. A positive imbalance makes Vzz more positive, but uneven p orbitals, which aren't counted, often outweigh it.", "The isomer shift is against Ir metal, from the density at the nucleus by a straight line that is fitted to the measured shifts of 7 sites. So few sites make the known error itself unsure, and five of them are complex ions, which we calculated in salts of our own choice.", "The remaining notes are on the crystal's structure and ground state.", "Without a U, the gap in r²SCAN of a compound with moments on an open d shell can be several times too narrow."]}, "run_times": {"this_property": ["r²SCAN single point with electric field gradients (36 atoms, 72 k-points, spin-polarised): 3.9 min on 16 vCPUs (Intel Xeon).", "r²SCAN single point (36 atoms, 72 k-points, spin-polarised): 2.9 min on 16 vCPUs (AMD EPYC).", "Together these used 1.8 vCPU-hours."]}}